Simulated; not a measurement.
{"formula": "Ti4SiB", "space_group": "P4/mcc", "property": "orbital make-up of the electronic states", "method": {"name": "r²SCAN, with Löwdin's projections of the states", "program": "our DFT code", "known_error": "In our tests on 61 crystals, our DFT code and VASP agreed within 0.05 eV on a centre and 1 point on a share nine times in ten, but another choice of orbitals often changes a share by 10 to 60% of itself, and typically moves a centre by 0.1 eV, or by 0.3 for an early metal's d and 0.7 for a metal's p."}, "notes": ["Our DFT code projects the states on free atoms' orbitals, made orthogonal by Löwdin's method, and our own script averages over energy, so counts and shares are approximate.", "A shell's centre is the mean energy of the middle 80% of its filled states, over all its element's atoms, and its marks are the means around their 10% and 90% points. Its count includes its share of the bonds, so a formally empty shell has one too.", "Energies are from the Fermi level, and states are counted down to −17 eV. A shell may have gaps between its marks, so its centre is a mean and needn't be a level. Weight in a distant band can pull a mark far out, and the centre too.", "Densities of states are of both spins, and are converged to about 5%, except beside narrow peaks and in dips. Those at the Fermi level are averaged over about 0.1 eV, so beside a steep edge they take in its tail.", "The rest of the states lies in shells that aren't named, such as most elements' outer s, or in no orbital, as between the atoms. Most metals' empty p shells aren't projected on, so their neighbours' counts and shares take in part of that weight."], "structure": {"cell": {"a": 5.907, "c": 4.829}, "sites": [["Ti", "8m", 0.1749, 0.3555, 0], ["Si", "2a", 0, 0, 0.25], ["B", "2c", 0.5, 0.5, 0.25]], "relaxed_in": "r²SCAN", "starting_structure": "a calculated one from the Alexandria database"}, "values": {"filled_shells": {"Ti 3d": {"electrons_per_atom": 2.9, "centre_eV": -1.15, "lower_mark_eV": -3.8, "upper_mark_eV": -0.2}, "Si 3p": {"electrons_per_atom": 3.1, "centre_eV": -3.31, "lower_mark_eV": -7.2, "upper_mark_eV": -1.1}, "B 2p": {"electrons_per_atom": 2.7, "centre_eV": -2.29, "lower_mark_eV": -5.2, "upper_mark_eV": -0.7}}, "states_at_the_fermi_level_per_eV_per_atom": 0.83, "mean_states_per_eV_per_atom_in_ranges_from_the_fermi_level": {"−1.5 to 0 eV": 1.14, "−0.3 to 0 eV": 1.18, "0 to 0.3 eV": 0.62, "0 to 1.5 eV": 0.58}, "shares_at_the_fermi_level_percent": {"Ti 3d": 84, "B 2p": 4, "Si 3p": 3, "the rest": 9}, "states_at_the_fermi_level_per_eV_per_atom_of_its_element": {"Ti 3d": 1.04, "Si 3p": 0.13, "B 2p": 0.22}}, "ground_state": {"method": "r²SCAN", "program": "our DFT code", "energy_above_hull_meV_per_atom": 104, "magnetic_order": "none"}, "notes_on_the_results": {"notes": ["Within 1.5 eV of the Fermi level the density of states, per eV and atom and averaged over about 0.1 eV, is highest (1.56) at −0.45 eV. It stays above half of that from −1.28 to +0.03 eV. Within 1.5 eV of the Fermi level it is lowest (0.43) at +0.40 eV."]}, "run_times": {"this_property": ["Our DFT code, r²SCAN single point with density of states (12 atoms, 288 k-points, 1,694-point k-mesh for the density of states): 16 s on 16 vCPUs (Intel Xeon)."]}}